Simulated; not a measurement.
{"formula": "LiLa2FeO6", "space_group": "R-3", "property": "infrared spectrum", "method": {"name": "r²SCAN+U (U = 2.5 eV on Fe), from the harmonic vibrations at Γ and the Born charges, with those charges from Berry phases, and with the electronic permittivity in HSE06", "program": "dft", "known_error": "In our tests of r²SCAN on 200 measured infrared and Raman lines of 41 crystals, half of the frequencies were within 1.6% and nine in ten within 7%, soft ones worst, but no intensity was compared with a measurement; none of those tests was on a magnet."}, "notes": ["In our tests HSE06's electronic permittivity was 5% below the measured one in MnO, and 7 to 25% below PBEsol+U's in four oxides.", "By symmetry, the optical modes are 4Ag + 4Eg, seen in Raman spectra alone; and 5Au + 5Eu, seen in infrared spectra alone.", "Only a few kinds of bond are examined in naming a mode's motion, so it may also stretch others.", "The magnetic order has less symmetry than the atoms, and the modes are averaged over its domains, so any splitting that it causes is left out.", "The lines are at their harmonic, transverse frequencies. Stability away from Γ wasn't calculated. Intensities are areas, averaged over directions and for a mole of the formula as it's written. A relative one has the largest as 100, and is null where symmetry forbids the line. Brackets give the direction of the field that is absorbed. Only the main shares of the kinetic energy are given.", "The remaining notes are on the crystal's structure and ground state.", "In our tests on oxides, the gap in r²SCAN with a U missed measured ones by 0.5 eV on average, and was about as often too wide as too narrow.", "r²SCAN+U can choose the wrong magnetic order, or give one to a crystal that really has none."], "structure": {"cell": {"a": 5.459, "c": 13.111}, "sites": [["Li", "3a", 0, 0, 0], ["La", "6c", 0, 0, 0.2497], ["Fe", "3b", 0, 0, 0.5], ["O", "18f", 0.0176, 0.4599, 0.2472]], "relaxed_in": "r²SCAN+U (U = 2.5 eV on Fe)", "starting_structure": "a calculated one from the Materials Project"}, "values": {"infrared_active_lines": 10, "strongest_line_cm-1": 379, "its_intensity_km_per_mol": 2374, "total_intensity_km_per_mol": 9267, "highest_polar_longitudinal_frequency_cm-1": 691, "lines": [{"frequency_cm-1": 62, "symmetry": "Eg", "relative_intensity": null, "raman_active": true, "kinetic_energy": "O 90%", "motion": "turns FeO₆ groups"}, {"frequency_cm-1": 127, "symmetry": "Ag", "relative_intensity": null, "raman_active": true, "kinetic_energy": "La 99%"}, {"frequency_cm-1": 139, "symmetry": "Au (∥ c)", "relative_intensity": 40, "raman_active": false, "kinetic_energy": "O 47%, La 35%, Fe 17%", "motion": "shifts FeO₆ groups"}, {"frequency_cm-1": 153, "symmetry": "Eg", "relative_intensity": null, "raman_active": true, "kinetic_energy": "La 90%"}, {"frequency_cm-1": 168, "symmetry": "Eu (⊥ c)", "relative_intensity": 74, "raman_active": false, "kinetic_energy": "O 44%, La 35%, Fe 21%", "motion": "shifts FeO₆ groups"}, {"frequency_cm-1": 213, "symmetry": "Ag", "relative_intensity": null, "raman_active": true, "kinetic_energy": "O 100%", "motion": "turns FeO₆ groups"}, {"frequency_cm-1": 269, "symmetry": "Eu (⊥ c)", "relative_intensity": 6, "raman_active": false, "kinetic_energy": "O 96%", "motion": "bends FeO₆ groups"}, {"frequency_cm-1": 345, "symmetry": "Au (∥ c)", "relative_intensity": 11, "raman_active": false, "kinetic_energy": "O 89%", "motion": "bends FeO₆ groups"}, {"frequency_cm-1": 379, "symmetry": "Eu (⊥ c)", "relative_intensity": 100, "raman_active": false, "kinetic_energy": "Li 82%"}, {"frequency_cm-1": 390, "symmetry": "Au (∥ c)", "relative_intensity": 38, "raman_active": false, "kinetic_energy": "Li 62%, O 27%"}, {"frequency_cm-1": 413, "symmetry": "Ag", "relative_intensity": null, "raman_active": true, "kinetic_energy": "O 99%", "motion": "bends FeO₆ groups"}, {"frequency_cm-1": 421, "symmetry": "Au (∥ c)", "relative_intensity": 0, "raman_active": false, "kinetic_energy": "O 36%, Fe 32%, Li 32%", "motion": "bends FeO₆ groups"}, {"frequency_cm-1": 431, "symmetry": "Eu (⊥ c)", "relative_intensity": 33, "raman_active": false, "kinetic_energy": "Fe 43%, O 42%", "motion": "bends FeO₆ groups"}, {"frequency_cm-1": 445, "symmetry": "Eg", "relative_intensity": null, "raman_active": true, "kinetic_energy": "O 100%", "motion": "bends FeO₆ groups"}, {"frequency_cm-1": 493, "symmetry": "Eg", "relative_intensity": null, "raman_active": true, "kinetic_energy": "O 100%", "motion": "stretches Fe–O antisymmetrically"}, {"frequency_cm-1": 583, "symmetry": "Au (∥ c)", "relative_intensity": 35, "raman_active": false, "kinetic_energy": "O 78%, Fe 21%", "motion": "stretches Fe–O antisymmetrically"}, {"frequency_cm-1": 601, "symmetry": "Eu (⊥ c)", "relative_intensity": 55, "raman_active": false, "kinetic_energy": "O 83%, Fe 16%", "motion": "stretches Fe–O antisymmetrically"}, {"frequency_cm-1": 676, "symmetry": "Ag", "relative_intensity": null, "raman_active": true, "kinetic_energy": "O 100%", "motion": "stretches Fe–O symmetrically"}]}, "ground_state": {"method": "r²SCAN+U", "program": "dft", "energy_above_hull_meV_per_atom": 0, "magnetic_order": "antiferromagnetic"}, "notes_on_the_results": {"notes": ["The Born charges, as means over directions and each element's atoms, are 1.66 for Li, 4.33 for La, 3.88 for Fe and −2.37 for O. A line's dipole needn't follow from the mean Born charges, since their principal values run from −3.15 to −1.92 for O."]}, "run_times": {"this_property": ["r²SCAN+U finite-difference Γ-point phonons with their ground state (20 atoms, 64 k-points, spin-polarised): 10 min on 16 vCPUs (AMD EPYC).", "r²SCAN+U single point with Berry-phase polarisation, 31 runs (20 atoms, 144 k-points, spin-polarised): 23 to 44 s each on 16 vCPUs, summing to 18 min.", "HSE06 single point (20 atoms, 24 k-points, spin-polarised): 32 s on 16 vCPUs (AMD EPYC).", "HSE06 DFPT permittivity and Born charges with their ground state (20 atoms, 24 k-points, further k-points of its own for the field's response, spin-polarised): 4.8 min on 32 vCPUs (AMD EPYC).", "Together these used 10 vCPU-hours."]}}